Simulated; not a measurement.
{"formula": "GdAg2FeO4", "space_group": "P-3m1", "property": "refractive index and optical absorption", "method": {"name": "r²SCAN+U by independent particles, moved to HSE06's gap, without excitons, local fields, phonons or spin–orbit coupling", "program": "dft", "known_error": "We have no test on magnets, and in our tests on 54 other crystals with direct gaps over 1.2 eV, it missed the refractive index measured below the gap by 3% on average."}, "notes": ["In a magnet one shift for all transitions is crude, and those within an ion's own shell, which colour many such crystals, are missing. Its magnetic order, with its orbitals, has less symmetry than the given structure, and so adds to any difference between polarisations. Domains, or warmth, would average that part out. r²SCAN+U misplaces the f levels of Gd, so the transitions from or to them are unreliable.", "The onsets share the error of HSE06's gap. In our tests on 44 magnetic insulators of 3d metals, HSE06 missed the measured gap, mostly an edge of absorption, by 0.7 eV on average, and was usually too wide.", "The remaining notes are on the crystal's structure and ground state.", "In our tests on oxides, the gap in r²SCAN with a U missed measured ones by 0.5 eV on average, and was about as often too wide as too narrow.", "r²SCAN+U can choose the wrong magnetic order, or give one to a crystal that really has none."], "caution": "Some of these results are doubtful; see the notes after them.", "values": {"refractive_index_at_long_wavelengths": 2.32, "electronic_permittivity": 5.4, "refractive_index_at_589_nm": 2.51, "refractive_index_at_589_nm_by_polarisation": {"across c": 2.58, "along c": 2.37}, "birefringence_at_long_wavelengths": 0.135, "birefringence_at_589_nm": 0.226, "abbe_number": null, "onset_of_direct_absorption_at_1_per_μm_eV": 2.43, "onset_above_band_gap_eV": 0.03, "onset_of_direct_absorption_at_10_per_μm_eV": 3.26, "direct_absorption_at_589_nm_per_μm": 0, "efficiency_of_an_ideal_solar_cell_0.5_μm_thick_by_direct_absorption_percent": 13.9}, "structure": {"cell": {"a": 3.327, "c": 12.442}, "sites": [["Ag", "2d", "1/3", "2/3", 0.2611], ["Gd", "1a", 0, 0, 0], ["Fe", "1b", 0, 0, 0.5], ["O", "2d", "1/3", "2/3", 0.095], ["O", "2d", "1/3", "2/3", 0.4274]], "relaxed_in": "r²SCAN+U (U = 2.5 eV on Fe)", "starting_structure": "a calculated one from the Open Quantum Materials Database"}, "ground_state": {"method": "r²SCAN+U", "program": "dft", "energy_above_hull_meV_per_atom": 146, "magnetic_order": "antiferromagnetic"}, "notes_on_the_results": {"notes": ["Every transition is moved up by 0.80 eV, which makes the least direct gap 2.40 eV, as in HSE06. That is also its band gap, to within 0.02 eV.", "The transition across r²SCAN+U's least direct gap is weak: its Kane energy 2|p|²/m is 0.08 eV, as a mean over polarisations (0.12 across c and 0.00 along c). The first transition at that point whose mean Kane energy is 1 eV or more lies 1.75 eV higher.", "Some polarisation reaches 1 per μm at 2.41 eV, and at 2.61 eV all of them do, a spread of 0.20 eV. By axis, it is first reached at 2.42 eV across c and 2.61 eV along c.", "Up to 9 eV, the mean ε₂, smoothed by 0.1 eV, has a peak of 8.6 at 5.0 eV.", "The mean index rises by 0.1727 from 656 to 486 nm, for an Abbe number of 8.8, which doesn't count, since the crystal absorbs at or near those wavelengths.", "Sunlight (AM1.5G) offers 7.6 mA/cm² above the band gap of 2.39 eV, of which a film 500 nm thick on a mirror, with no reflection at its front, absorbs 7.2. With only the radiative loss of a perfect absorber with that gap, a film's efficiency would be 13.9%.", "The order of its spins splits polarisations that the given structure makes alike, so the spread of the onsets is unsure, and the birefringence may owe something to that order.", "The remaining notes are on the crystal's structure and ground state.", "A non-collinear magnetic order, of which none was calculated, is likely to be lower.", "In its magnetic order, a distortion shifts atoms by up to 0.02 Å, which is averaged out in the structure that is given."]}, "run_times": {"this_property": ["HSE06 single point with band energies (32 atoms, 18 k-points, bands at 6 k-points, spin-polarised): 2.8 min on 32 vCPUs (Intel Xeon).", "r²SCAN+U single point with independent-particle optics (32 atoms, 108 k-points, 360 bands, k·p interpolation between the k-points, spin-polarised): 10 min on 16 vCPUs (Intel Xeon).", "r²SCAN+U single point with independent-particle optics (32 atoms, 108 k-points, 1 k-point for the optics, 115 empty bands, spin-polarised): 2.1 min on 16 vCPUs (Intel Xeon).", "Together these used 4.8 vCPU-hours."]}}